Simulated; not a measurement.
{"formula": "Ba2Ni2Si", "space_group": "R-3m", "property": "band gap", "method": {"name": "HSE06, without phonons or spin–orbit coupling", "program": "dft", "known_error": "In our tests HSE06 closed several narrow gaps, of up to 0.3 eV, and an optical one of 0.75 eV. A zero can also be false where the real crystal has a lower symmetry."}, "notes": ["The remaining notes are on the crystal's structure and ground state.", "r²SCAN+rVV10 can give a metal moments that are too large, or that the real one lacks, and can choose the wrong order."], "caution": "The crystal's structure or ground state is in some doubt; see the notes after the results.", "values": {"band_gap_eV": 0.0}, "structure": {"cell": {"a": 4.054, "c": 27.666}, "sites": [["Ba", "6c", 0, 0, 0.4278], ["Ni", "6c", 0, 0, 0.3184], ["Si", "3a", 0, 0, 0]], "relaxed_in": "r²SCAN+rVV10", "starting_structure": "a calculated one from the Alexandria database"}, "ground_state": {"method": "r²SCAN+rVV10", "program": "dft", "energy_above_hull_meV_per_atom": 21, "band_gap_eV": 0.0, "magnetic_order": "ferromagnetic", "kind_of_order_is_decided_in_this_method": false}, "notes_on_the_results": {"notes": ["Neither spin has a gap at the Fermi level in HSE06.", "The remaining notes are on the crystal's structure and ground state.", "The magnetic order is undecided, since a rougher run with opposed spins, which are slight within the atomic spheres, ended near or below parallel spins and wasn't followed up."]}, "run_times": {"this_property": ["HSE06 single point with band energies (5 atoms, 121 k-points, bands at 11 k-points, spin-polarised): 4.3 min on 16 vCPUs (AMD EPYC)."]}}